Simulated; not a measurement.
{"formula": "YAu", "space_group": "Pm-3m", "property": "surface energy and work function", "of": {"face": "(1 1 1)", "termination": "half a plane of Au, with Y at 1.04 Å beneath it as cut"}, "method": {"name": "r²SCAN on a slab", "program": "dft", "known_error": "In our r²SCAN tests, work functions were 0.2 eV too low on average and up to 0.7 (37 faces of 16 crystals), and five elements' mean surface energies within 21% of measurement; compounds' are untested."}, "notes": ["The surface stress is rough: in our test on one face of a metal, it went from 0.8 to 1.9 N/m with the mesh and the thickness.", "The cut leaves half of one plane on each side, and a face that ends in a whole plane can have very different values.", "The cut breaks 26.9 Y–Au (3.10 Å), 13.5 Au–Au (3.59 Å) and 13.5 Y–Y (3.59 Å) bonds per nm², for the two new faces together.", "The slab is bare and stoichiometric. A learned potential (PET-OMat) chose its cut and starting positions, from which r²SCAN relaxed it. A reconstruction may have been missed, and no other thickness was tried.", "The values leave out spin–orbit coupling.", "The remaining notes are on the crystal's structure and ground state.", "A real form can lie above another if it is made at high pressure or temperature. DFT can also misrank two forms, as r²SCAN puts rutile above anatase, and hcp Co above bcc."], "structure": {"cell": {"a": 3.585}, "sites": [["Y", "1a", 0, 0, 0], ["Au", "1b", 0.5, 0.5, 0.5]], "relaxed_in": "r²SCAN", "starting_structure": "a measured one from the Crystallography Open Database", "slab": {"atoms": 32, "thickness_A": 16.6, "surface_cell": {"a": 5.07, "b": 8.78, "gamma": 90.0}}}, "values": {"surface_energy_J_per_m2": 1.16, "work_function_eV": 3.02, "tensile_surface_stress_averaged_over_directions_N_per_m": 1.6, "outer_atoms_move_out_from_slab_middle_A": {"Au": -0.4}}, "ground_state": {"method": "r²SCAN", "program": "dft", "energy_above_hull_meV_per_atom": 41, "magnetic_order": "none"}, "notes_on_the_results": {"notes": ["Another cut of this face gives 1.17 J/m², as the mean of its two sides.", "The remaining notes are on the crystal's structure and ground state.", "The crystal lies 41 meV per atom above another structure of this formula, one from the Materials Project in space group Cmcm."]}, "run_times": {"this_property": ["The learned potential PET-OMat, first guess at the structure, which DFT may not use (2 atoms): 7 s on 4 vCPUs (AMD EPYC).", "The learned potential PET-OMat, screening and relaxations of candidate slabs, 3 runs (at most 112 atoms): from 21 s (1 face) to 34 s (7 faces) on 16 vCPUs (AMD EPYC), summing to 83 s.", "r²SCAN relaxation in a fixed cell, 3 runs (cell with vacuum): from 18 s (12 atoms, 88 k-points, 4 steps) to 24 s (16 atoms, 64 k-points, 5 steps) on 16 vCPUs, summing to 61 s.", "r²SCAN relaxation in a fixed cell (8 atoms, 121 k-points, cell with vacuum, 4 steps): 26 s on 4 vCPUs (Intel Xeon).", "r²SCAN relaxation in a fixed cell (32 atoms, 40 k-points, cell with vacuum, 5 steps): 5 s on one H100 GPU.", "r²SCAN single point, 7 runs: from 11 s (2 atoms, 4,864 k-points) to 96 s (4 atoms, 2,464 k-points) on 4 vCPUs (Intel Xeon), summing to 5.2 min.", "r²SCAN single point, 3 runs (cell with vacuum): from 14 s (16 atoms, 121 k-points) to 34 s (32 atoms, 77 k-points) on 16 vCPUs, summing to 66 s.", "Together these used 79 vCPU-minutes and 5 s of an H100.", "These runs were for 5 cuts of its faces together."]}}